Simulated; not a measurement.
{"formula": "AuSeBr", "space_group": "Pnma", "property": "orbital make-up of the electronic states", "method": {"name": "r²SCAN+rVV10, with Löwdin's projections of the states", "program": "our DFT code", "known_error": "In our tests on 61 crystals, our DFT code and VASP agreed within 0.05 eV on a centre and 1 point on a share nine times in ten, but another choice of orbitals often changes a share by 10 to 60% of itself, and typically moves a centre by 0.1 eV, or by 0.3 for an early metal's d and 0.7 for a metal's p."}, "notes": ["Our DFT code projects the states on free atoms' orbitals, made orthogonal by Löwdin's method, and our own script averages over energy, so counts and shares are approximate.", "A shell's centre is the mean energy of the middle 80% of its filled states, over all its element's atoms, and its marks are the means around their 10% and 90% points. Its count includes its share of the bonds, so a formally empty shell has one too.", "Energies are from the valence-band top, and states are counted down to −12 eV, or −17 for Se 4p and Br 4p. A shell may have gaps between its marks, so its centre is a mean and needn't be a level. Weight in a distant band can pull a mark far out, and the centre too.", "The shares of the highest filled and the lowest empty state are means over any states that are degenerate with them. Those within 0.3 eV can differ, since a flatter band nearby can outweigh that state.", "The rest of the states lies in shells that aren't named, such as most elements' outer s, or in no orbital, as between the atoms. Most metals' empty p shells aren't projected on, so their neighbours' counts and shares take in part of that weight.", "These states are calculated without spin–orbit coupling, which would split Au 5d, Br 4p and Se 4p."], "caution": "The crystal's structure or ground state is in some doubt; see the notes after the results.", "structure": {"cell": {"a": 6.8, "b": 12.202, "c": 7.477}, "sites": [["Au", "4c", 0.0855, 0.25, 0.1415], ["Au", "4c", 0.3328, 0.25, 0.7496], ["Se", "8d", 0.0825, 0.1236, 0.8842], ["Br", "8d", 0.0859, 0.1034, 0.3726]], "relaxed_in": "r²SCAN+rVV10", "starting_structure": "a measured one from the Crystallography Open Database"}, "values": {"filled_shells": {"Au 5d": {"electrons_per_atom": 9.3, "centre_eV": -4.22, "lower_mark_eV": -5.9, "upper_mark_eV": -2.2}, "Se 4p": {"electrons_per_atom": 4.2, "centre_eV": -3.24, "lower_mark_eV": null, "upper_mark_eV": -0.8}, "Br 4p": {"electrons_per_atom": 5.4, "centre_eV": -1.81, "lower_mark_eV": -4.6, "upper_mark_eV": -0.6}}, "shares_within_0.3_eV_of_the_valence_band_top_percent": {"Se 4p": 59, "Br 4p": 35, "Au 5d": 3, "the rest": 3}, "shares_within_0.3_eV_of_the_conduction_band_bottom_percent": {"Se 4p": 57, "Au 5d": 25, "Br 4p": 15, "the rest": 4}, "shares_of_the_highest_filled_state_percent": {"Se 4p": 66, "Br 4p": 31, "Au 5d": 1, "the rest": 2}, "shares_of_the_lowest_empty_state_percent": {"Se 4p": 53, "Au 5d": 27, "Br 4p": 16, "the rest": 4}}, "ground_state": {"method": "r²SCAN+rVV10", "program": "our DFT code", "energy_above_hull_meV_per_atom": 0, "magnetic_order": "none"}, "notes_on_the_results": {"notes": ["Part of Se 4p lies far down, among the s bands, which pull its lower mark down to −6.1 eV, so that isn't given as a value.", "The remaining notes are on the crystal's structure and ground state.", "In our tests on compounds of Rh, Ir, Pd, Pt or Au with oxygen or a halogen, so narrow a gap in r²SCAN+rVV10 was typically 45 to 65% narrower than HSE06's, which may itself be too wide."]}, "run_times": {"this_property": ["Our DFT code, r²SCAN+rVV10 single point with density of states (24 atoms, 60 k-points, 320-point k-mesh for the density of states): 72 s on 16 vCPUs (AMD EPYC)."]}}